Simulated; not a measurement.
{"formula": "AgCdVO4", "space_group": "Pnma", "property": "effective masses", "method": {"name": "r²SCAN without spin–orbit coupling or phonons, as the bare bands' conductivity masses, averaged over each edge's carriers at 300 K", "program": "The DFT code and BoltzTraP2 26.3.1", "known_error": "We have no test on bands as narrow as its holes', whose masses depend strongly on the functional, and whose real carriers often hop as small polarons, while in our tests the electrons' masses of 12 semiconductors were 8% off HSE06's."}, "notes": ["A carrier's mass is the harmonic mean over directions.", "The distance to the next band is the least at one k-point, among the states within 0.1 eV of the edge.", "Coordinates of k are in the reciprocal axes of the conventional cell.", "The remaining notes are on the crystal's structure and ground state.", "r²SCAN puts Cu's and Ag's filled d levels too high, so such a compound's gap is typically 0.8 to 1.5 eV too narrow, and can close."], "values": {"electron_mass_mₑ": 0.92, "electron_masses_by_direction_mₑ": {"along b": 0.77, "along a": 0.94, "along c": 1.1}, "electron_density_of_states_mass_mₑ": 0.92, "effective_density_of_conduction_states_at_300_K_per_cm3": 2.2e+19, "conduction_bottom_at": "Γ", "distance_to_the_next_conduction_band_eV": 0.37, "hole_mass_mₑ": 3.2, "hole_masses_by_direction_mₑ": {"along b": 1.4, "along c": 7.4, "along a": 8.9}, "hole_density_of_states_mass_mₑ": 8.0, "effective_density_of_valence_states_at_300_K_per_cm3": 5.7e+20, "valence_top_at": "zone-boundary point k = (0, 0.5, 0.5)", "distance_to_the_next_valence_band_eV": 0.0}, "structure": {"cell": {"a": 9.849, "b": 6.988, "c": 5.445}, "sites": [["Ag", "4c", 0.1496, 0.25, 0.4962], ["Cd", "4a", 0, 0, 0], ["V", "4c", 0.3217, 0.25, 0.0106], ["O", "4c", 0.1442, 0.25, 0.0556], ["O", "4c", 0.3744, 0.25, 0.706], ["O", "8d", 0.117, 0.5536, 0.6545]], "relaxed_in": "r²SCAN", "starting_structure": "a measured one from the Crystallography Open Database"}, "ground_state": {"method": "r²SCAN", "program": "dft", "energy_above_hull_meV_per_atom": 0, "magnetic_order": "none"}, "notes_on_the_results": {"notes": ["Two bands meet at the valence top, to within 5 meV."]}, "run_times": {"this_property": ["r²SCAN single point with band energies, 5 runs (28 atoms, 36 k-points): from 12 s (bands at 36 k-points) to 47 s (bands at 320 k-points) on 16 vCPUs (AMD EPYC), summing to 2.8 min.", "r²SCAN single point with band energies (28 atoms, 36 k-points, bands at 1 k-point): 18 s on 4 vCPUs (AMD EPYC).", "BoltzTraP2, band interpolation and Boltzmann transport (28 atoms, 12 bands, 464 irreducible k-points): 5 s on 4 vCPUs (AMD EPYC).", "Together these used 47 vCPU-minutes."]}}